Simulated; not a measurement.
{"formula": "YPdAu2", "space_group": "Pmmn", "property": "surface energy and work function", "of": {"face": "(0 1 0)", "termination": "half a plane of Au, with YPd at 1.41 Å beneath it as cut"}, "method": {"name": "r²SCAN on a slab", "program": "dft", "known_error": "In our r²SCAN tests, work functions were 0.2 eV too low on average and up to 0.7 (37 faces of 16 crystals), and five elements' mean surface energies within 21% of measurement; compounds' are untested."}, "notes": ["The surface stress is rough: in our test on one face of a metal, it went from 0.8 to 1.9 N/m with the mesh and the thickness.", "The cut leaves half of one plane on each side, and a face that ends in a whole plane can have very different values.", "The cut breaks 15.0 Pd–Au (2.93 to 3.08 Å), 15.0 Y–Au (2.96 to 3.07 Å), 7.5 Au–Au (2.80 to 2.85 Å) and 7.5 Y–Pd (2.83 Å) bonds per nm², for the two new faces together.", "The slab is bare and stoichiometric. A learned potential (PET-OMat) chose its cut and starting positions, from which r²SCAN relaxed it. A reconstruction may have been missed, and no other thickness was tried.", "The values leave out spin–orbit coupling."], "values": {"surface_energy_J_per_m2": 1.31, "work_function_eV": 4.27, "tensile_surface_stress_averaged_over_directions_N_per_m": 2.5, "outer_atoms_move_out_from_slab_middle_A": {"Au": -0.11}}, "structure": {"origin_choice": 2, "cell": {"a": 5.005, "b": 5.655, "c": 5.317}, "sites": [["Y", "2a", 0.25, 0.25, 0.1502], ["Pd", "2b", 0.25, 0.75, 0.1769], ["Au", "4e", 0.25, 0.5023, 0.662]], "relaxed_in": "r²SCAN", "starting_structure": "a calculated one, made by putting other elements into a structure from the Materials Project or the Crystallography Open Database and relaxing it with the learned potential PET-OMat", "slab": {"atoms": 48, "thickness_A": 17.0, "surface_cell": {"a": 5.0, "b": 10.63, "gamma": 90.0}}}, "ground_state": {"method": "r²SCAN", "program": "dft", "energy_above_hull_meV_per_atom": 3, "magnetic_order": "none"}, "notes_on_the_results": {"notes": ["Another cut of this face gives 1.36 J/m², as the mean of its two sides."]}, "run_times": {"this_property": ["The learned potential PET-OMat, first guess at the structure, which DFT may not use (8 atoms): 7 s on 4 vCPUs (Intel Xeon).", "The learned potential PET-OMat, screening and relaxations of candidate slabs, 3 runs (at most 112 atoms): from 34 s (1 face) to 76 s (13 faces) on 16 vCPUs, summing to 2.6 min.", "r²SCAN relaxation in a fixed cell (24 atoms, 56 k-points, cell with vacuum, 4 steps): 85 s on 4 vCPUs (Intel Xeon 6975P-C).", "r²SCAN relaxation in a fixed cell, 3 runs (cell with vacuum): from 47 s (24 atoms, 49 k-points, 4 steps) to 1.9 min (24 atoms, 56 k-points, 5 steps) on 16 vCPUs (Intel Xeon), summing to 3.9 min.", "r²SCAN single point, 3 runs: from 41 s (8 atoms, 1,430 k-points) to 1.8 min (24 atoms, 110 k-points, cell with vacuum) on 4 vCPUs, summing to 3.4 min.", "r²SCAN single point, 5 runs: from 16 s (8 atoms, 1,452 k-points) to 78 s (24 atoms, 121 k-points, cell with vacuum) on 16 vCPUs (Intel Xeon), summing to 4.6 min.", "Together these used 3.3 vCPU-hours.", "These runs were for 4 cuts of its faces together."]}}